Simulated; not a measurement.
{"formula": "K3FeV2O8", "space_group": "P-3m1", "property": "magnetic ordering temperature, exchange couplings and magnons", "method": {"name": "r²SCAN+U (U = 2.5 eV on Fe and 1 eV on V) fit to collinear orders' energies, with a classical Monte Carlo", "program": "The DFT code and UppASD 6.0.2", "known_error": "On oxides and fluorides with a U it was mostly too low, and came within a quarter of the measured ordering temperature for 7 of 9 in our first test but only 1 of 11 in a second, where it gave 0.1 to 2 times the measured one, and it was far too high for a ferromagnetic iodide."}, "notes": ["These values belong to the calculated collinear order, which may well not be the real one, and another order would have others.", "The couplings are from the energies of collinear orders, with the relaxed crystal held. 6 runs were made, in cells of up to 28 atoms. The k-meshes have 24 to 36 points.", "The remaining notes are on the crystal's structure and ground state.", "In our tests on oxides, the gap in r²SCAN with a U missed measured ones by 0.5 eV on average, and was about as often too wide as too narrow.", "r²SCAN+U can choose the wrong magnetic order, or give one to a crystal that really has none."], "caution": "The crystal's structure or ground state is in some doubt; see the notes after the results.", "structure": {"cell": {"a": 5.654, "c": 7.372}, "sites": [["K", "1a", 0, 0, 0], ["K", "2d", "1/3", "2/3", 0.3154], ["Fe", "1b", 0, 0, 0.5], ["V", "2d", "1/3", "2/3", 0.7437], ["O", "2d", "1/3", "2/3", 0.967], ["O", "6i", 0.1671, 0.8329, 0.662]], "relaxed_in": "r²SCAN+U (U = 2.5 eV on Fe and 1 eV on V)", "starting_structure": "a guess, made by putting other elements into another crystal's structure, and relaxing or resizing it with learned potentials"}, "values": {"curie_temperature_K": null}, "ground_state": {"method": "r²SCAN+U", "program": "dft", "energy_above_hull_meV_per_atom": 0, "magnetic_order": "ferromagnetic", "kind_of_order_is_decided_in_this_method": false}, "notes_on_the_results": {"notes": ["They are fitted to E = −Σ J e·e over pairs of unit vectors, so a positive J favours parallel spins. There are 3 couplings, out to 9.3 Å, which take in those of longer bonds. They have as many terms as there are energies, so nothing tests the fit. The spins are Fe 5.0 μB, by the orders' net moments.", "No coupling reaches 0.01 meV, so its spins are as good as free, and there are no values.", "The remaining notes are on the crystal's structure and ground state.", "The magnetic order is undecided, since the lowest states are too close to rank with confidence.", "The gap depends on the order: in r²SCAN+U and on the same k-points, another state, with opposed spins and no net moment, has a gap that is 0.17 eV wider."]}, "run_times": {"this_property": ["r²SCAN+U single point, 4 runs (28 atoms, 24 k-points, spin-polarised): 10 to 24 s each on 16 vCPUs (Intel Xeon), summing to 63 s.", "r²SCAN+U single point, 2 runs (28 atoms, 36 k-points, spin-polarised): 24 to 33 s each on 4 vCPUs (Intel Xeon).", "Together these used 21 vCPU-minutes."]}}